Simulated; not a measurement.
{"material": "Mg₀.₂₅Zn₀.₇₅O/ZnO on ZnO(10−10)", "family": "junctions of wurtzite nitrides and oxides", "design": {"substrate": "ZnO", "face": "10-10", "first": "Mg0.25Zn0.75O", "second": "ZnO"}, "junction": "Mg₀.₂₅Zn₀.₇₅O/ZnO on ZnO(10−10)", "substrate": "ZnO", "face": "10-10", "method": "VASP. Each layer is strained to the substrate's lattice and relaxed in r²SCAN+rVV10. Its band edges are HSE06's, plus the shift that spin–orbit coupling gives the valence edge in r²SCAN. A superlattice of the two, relaxed in r²SCAN, lines them up. An alloy's conduction edge is the centre of its lowest unfolded valley.", "check_against_measurements": {"summary": "Against ten measured wurtzite junctions, all with GaN or ZnO as one side, changes in the barrier for holes were worse than predicting none. That comes from ScAlN on GaN, which missed a second-hand value (Jin et al., 2020, as quoted by Lonergan et al., 2026) by 0.79 eV. Our DFT code gives the same barrier within 0.01, and the cause is unchecked. Scandium was left out of these rules after that was seen. The other nine missed by 0.07 on average, where their measured barriers average only 0.11 and none is over 0.25, so they miss the bar too. Of four barriers for electrons, two came out at about half the measured value, and one at over twice it. Larger barriers are unchecked, and the gaps weren't scored.", "properties": {"barrier for electrons": {"bar": "missed, with only four measured junctions against the six needed, which were 0.18 eV off on barriers that average 0.33", "least_change_taken_as_resolved": "0.35 eV"}, "barrier for holes": {"bar": "missed, with an error in a change of 0.25 eV, or 0.09 without one junction with scandium, where predicting no change has 0.17 and the bar is half of that", "least_change_taken_as_resolved": "0.35 eV"}}, "failed": {"barrier for holes, counting one junction with scandium, which was then left out of the family": "an error in a change of 0.25 eV, against a bar of 0.09 and 0.17 for predicting no change"}}, "limits": "The atoms are at rest and the interfaces abrupt. Each layer is taken as coherent and uniform, whether or not it could be grown so. This method's gaps are mostly too small, by up to about 0.3 eV in cubic III–V compounds, 0.5 in cubic II–VI ones and 0.9 in ZnO, so it can close a narrow gap that is really open. An alloy's small cell can split its top valence bands without any strain, which lifts its valence edge. The small cell also mixes the valleys, so the conduction edge can lie 0.3 eV above the cell's lowest level, and is then uncertain by about 0.1.", "definition": "A barrier is the step in energy that a carrier meets in passing from the first layer into the second, as the mean of the superlattice's two interfaces. For electrons it is the second layer's conduction edge less the first's, and for holes the first layer's valence edge less the second's.", "barriers_eV": {"HSE06": {"electrons": -0.316, "holes": -0.229}, "HSE06 with spin–orbit coupling": {"electrons": -0.316, "holes": -0.232}}, "alignment_as_calculated": "of type I, with both carriers in the second layer, though its smaller barrier is near enough to zero for the method's error to change the type", "first_layer": {"material": "Mg0.25Zn0.75O", "cell": "one special quasirandom structure of 32 atoms", "unstrained_a_by_Vegards_law_A": 3.23, "mean_strain_in_plane_percent": 0.01, "strain_along_growth_axis_percent": 0.08, "mean_tensile_stress_in_plane_GPa": 0.5, "mean_bond_lengths_A": {"Mg–O": 1.96, "Zn–O": 1.974}, "band_gap_eV": {"HSE06": 3.035, "HSE06 with spin–orbit coupling": 3.019}, "HSE06_valleys_above_conduction_edge_eV": {"Γ": [0.0], "U": [4.53, 4.56, 4.56], "M": [5.14, 5.17, 5.16], "K": [6.21]}, "r2SCAN_splitting_of_top_two_valence_bands_by_strain_and_the_cells_low_symmetry_eV": 0.034, "structure_before_relaxing": {"cell_A": [[10.428, 0.0, 0.0], [0.0, 6.456, 0.0], [0.0, -3.228, 5.594]], "symbols": ["Mg", "O", "Zn", "O", "Zn", "O", "Mg", "O", "Zn", "O", "Zn", "O", "Zn", "O", "Zn", "O", "Zn", "O", "Zn", "O", "Zn", "O", "Zn", "O", "Mg", "O", "Zn", "O", "Mg", "O", "Zn", "O"], "positions_A": [[1.304, 0.0, 1.865], [3.259, 0.0, 1.865], [3.91, 1.614, 0.932], [0.652, 1.614, 0.932], [1.304, -1.614, 4.662], [3.259, -1.614, 4.662], [3.91, 0.0, 3.73], [0.652, 0.0, 3.73], [1.304, 3.228, 1.865], [3.259, 3.228, 1.865], [3.91, 4.842, 0.932], [0.652, 4.842, 0.932], [1.304, 1.614, 4.662], [3.259, 1.614, 4.662], [3.91, 3.228, 3.73], [0.652, 3.228, 3.73], [6.518, 0.0, 1.865], [8.473, 0.0, 1.865], [9.124, 1.614, 0.932], [5.866, 1.614, 0.932], [6.518, -1.614, 4.662], [8.473, -1.614, 4.662], [9.124, 0.0, 3.73], [5.866, 0.0, 3.73], [6.518, 3.228, 1.865], [8.473, 3.228, 1.865], [9.124, 4.842, 0.932], [5.866, 4.842, 0.932], [6.518, 1.614, 4.662], [8.473, 1.614, 4.662], [9.124, 3.228, 3.73], [5.866, 3.228, 3.73]]}, "structure_after_relaxing": {"cell_A": [[10.428, 0.0, 0.0], [0.0, 6.456, 0.0], [0.0, -3.228, 5.599]], "symbols": ["Mg", "O", "Zn", "O", "Zn", "O", "Mg", "O", "Zn", "O", "Zn", "O", "Zn", "O", "Zn", "O", "Zn", "O", "Zn", "O", "Zn", "O", "Zn", "O", "Mg", "O", "Zn", "O", "Mg", "O", "Zn", "O"], "positions_A": [[1.276, 0.001, 1.864], [3.244, -0.001, 1.886], [3.903, 1.589, 0.934], [0.663, 1.61, 0.938], [1.29, -1.61, 4.674], [3.271, -1.607, 4.668], [3.9, -0.008, 3.731], [0.676, 0.004, 3.727], [1.302, 3.228, 1.854], [3.287, 3.226, 1.867], [3.904, 4.864, 0.941], [0.666, 4.848, 0.936], [1.3, 1.614, 4.675], [3.285, 1.602, 4.667], [3.898, 3.231, 3.748], [0.671, 3.228, 3.727], [6.511, -0.012, 1.87], [8.499, 0.001, 1.866], [9.113, 1.628, 0.927], [5.885, 1.612, 0.934], [6.5, -1.62, 4.654], [8.485, -1.612, 4.658], [9.123, 0.012, 3.742], [5.866, 0.009, 3.736], [6.484, 3.23, 1.867], [8.456, 3.231, 1.863], [9.118, 4.831, 0.922], [5.885, 4.835, 0.927], [6.493, 1.618, 4.667], [8.464, 1.621, 4.662], [9.121, 3.226, 3.719], [5.881, 3.218, 3.725]]}}, "second_layer": {"material": "ZnO", "cell": "four atoms", "unstrained_a_by_Vegards_law_A": 3.228, "mean_strain_in_plane_percent": 0.0, "strain_along_growth_axis_percent": 0.02, "mean_tensile_stress_in_plane_GPa": 0.0, "mean_bond_lengths_A": {"Zn–O": 1.97}, "band_gap_eV": {"HSE06": 2.49, "HSE06 with spin–orbit coupling": 2.471}, "HSE06_valleys_above_conduction_edge_eV": {"Γ": [-0.0], "U": [4.82, 4.82, 4.82], "M": [5.34, 5.34, 5.34], "K": [6.86]}, "r2SCAN_splitting_of_top_two_valence_bands_eV": 0.036, "structure_before_relaxing": {"cell_A": [[5.214, 0.0, 0.0], [0.0, 3.228, 0.0], [0.0, -1.614, 2.796]], "symbols": ["Zn", "O", "Zn", "O"], "positions_A": [[1.304, 0.0, 1.864], [3.259, 0.0, 1.864], [3.91, 1.614, 0.932], [0.652, 1.614, 0.932]]}, "structure_after_relaxing": {"cell_A": [[5.214, 0.0, 0.0], [0.0, 3.228, 0.0], [0.0, -1.614, 2.796]], "symbols": ["Zn", "O", "Zn", "O"], "positions_A": [[1.293, 0.0, 1.864], [3.269, -0.0, 1.864], [3.9, 1.614, 0.932], [0.662, 1.614, 0.932]]}}, "superlattice_before_relaxing": {"cell_A": [[10.428, 0.0, 0.0], [0.0, 6.456, 0.0], [0.0, 0.0, 22.381]], "symbols": ["Mg", "O", "Zn", "O", "Zn", "O", "Mg", "O", "Zn", "O", "Zn", "O", "Zn", "O", "Zn", "O", "Zn", "O", "Zn", "O", "Zn", "O", "Zn", "O", "Mg", "O", "Zn", "O", "Mg", "O", "Zn", "O", "Mg", "O", "Zn", "O", "Zn", "O", "Mg", "O", "Zn", "O", "Zn", "O", "Zn", "O", "Zn", "O", "Zn", "O", "Zn", "O", "Zn", "O", "Zn", "O", "Mg", "O", "Zn", "O", "Mg", "O", "Zn", "O", "Zn", "O", "Zn", "O", "Zn", "O", "Zn", "O", "Zn", "O", "Zn", "O", "Zn", "O", "Zn", "O", "Zn", "O", "Zn", "O", "Zn", "O", "Zn", "O", "Zn", "O", "Zn", "O", "Zn", "O", "Zn", "O", "Zn", "O", "Zn", "O", "Zn", "O", "Zn", "O", "Zn", "O", "Zn", "O", "Zn", "O", "Zn", "O", "Zn", "O", "Zn", "O", "Zn", "O", "Zn", "O", "Zn", "O", "Zn", "O", "Zn", "O", "Zn", "O"], "positions_A": [[1.276, 0.001, 1.864], [3.244, 6.455, 1.886], [3.903, 1.589, 0.934], [0.663, 1.61, 0.938], [1.29, 4.846, 4.674], [3.271, 4.849, 4.668], [3.9, 6.448, 3.731], [0.676, 0.004, 3.727], [1.302, 3.228, 1.854], [3.287, 3.226, 1.867], [3.904, 4.864, 0.941], [0.666, 4.848, 0.936], [1.3, 1.614, 4.675], [3.285, 1.602, 4.667], [3.898, 3.231, 3.748], [0.671, 3.228, 3.727], [6.511, 6.444, 1.87], [8.499, 0.001, 1.866], [9.113, 1.628, 0.927], [5.885, 1.612, 0.934], [6.5, 4.836, 4.654], [8.485, 4.844, 4.658], [9.123, 0.012, 3.742], [5.866, 0.009, 3.736], [6.484, 3.23, 1.867], [8.456, 3.231, 1.863], [9.118, 4.831, 0.922], [5.885, 4.835, 0.927], [6.493, 1.618, 4.667], [8.464, 1.621, 4.662], [9.121, 3.226, 3.719], [5.881, 3.218, 3.725], [1.276, 3.229, 7.463], [3.244, 3.227, 7.485], [3.903, 4.817, 6.533], [0.663, 4.838, 6.536], [1.29, 1.618, 10.273], [3.271, 1.621, 10.267], [3.9, 3.22, 9.33], [0.676, 3.232, 9.326], [1.302, 0.0, 7.452], [3.287, 6.454, 7.466], [3.904, 1.636, 6.54], [0.666, 1.62, 6.535], [1.3, 4.842, 10.274], [3.285, 4.83, 10.266], [3.898, 0.003, 9.347], [0.671, 0.0, 9.326], [6.511, 3.216, 7.469], [8.499, 3.229, 7.465], [9.113, 4.856, 6.526], [5.885, 4.84, 6.533], [6.5, 1.608, 10.253], [8.485, 1.616, 10.257], [9.123, 3.24, 9.341], [5.866, 3.237, 9.335], [6.484, 0.002, 7.466], [8.456, 0.003, 7.461], [9.118, 1.603, 6.521], [5.885, 1.607, 6.526], [6.493, 4.846, 10.266], [8.464, 4.849, 10.261], [9.121, 6.454, 9.318], [5.881, 6.446, 9.324], [1.293, 0.0, 13.061], [3.269, -0.0, 13.062], [3.9, 1.614, 12.13], [0.662, 1.614, 12.13], [1.293, 4.842, 15.857], [3.269, 4.842, 15.858], [3.9, 6.456, 14.926], [0.662, -0.0, 14.925], [1.293, 3.228, 18.653], [3.269, 3.228, 18.653], [3.9, 4.842, 17.722], [0.662, 4.842, 17.721], [1.293, 1.614, 21.449], [3.269, 1.614, 21.449], [3.9, 3.228, 20.518], [0.662, 3.228, 20.517], [1.293, 3.228, 13.061], [3.269, 3.228, 13.062], [3.9, 4.842, 12.13], [0.662, 4.842, 12.13], [1.293, 1.614, 15.857], [3.269, 1.614, 15.858], [3.9, 3.228, 14.926], [0.662, 3.228, 14.925], [1.293, 0.0, 18.653], [3.269, -0.0, 18.653], [3.9, 1.614, 17.722], [0.662, 1.614, 17.721], [1.293, 4.842, 21.449], [3.269, 4.842, 21.449], [3.9, 6.456, 20.518], [0.662, -0.0, 20.517], [6.507, 0.0, 13.061], [8.483, -0.0, 13.062], [9.114, 1.614, 12.13], [5.876, 1.614, 12.13], [6.507, 4.842, 15.857], [8.483, 4.842, 15.858], [9.114, 6.456, 14.926], [5.876, -0.0, 14.925], [6.507, 3.228, 18.653], [8.483, 3.228, 18.653], [9.114, 4.842, 17.722], [5.876, 4.842, 17.721], [6.507, 1.614, 21.449], [8.483, 1.614, 21.449], [9.114, 3.228, 20.518], [5.876, 3.228, 20.517], [6.507, 3.228, 13.061], [8.483, 3.228, 13.062], [9.114, 4.842, 12.13], [5.876, 4.842, 12.13], [6.507, 1.614, 15.857], [8.483, 1.614, 15.858], [9.114, 3.228, 14.926], [5.876, 3.228, 14.925], [6.507, 0.0, 18.653], [8.483, -0.0, 18.653], [9.114, 1.614, 17.722], [5.876, 1.614, 17.721], [6.507, 4.842, 21.449], [8.483, 4.842, 21.449], [9.114, 6.456, 20.518], [5.876, -0.0, 20.517]]}, "superlattice_after_relaxing": {"cell_A": [[10.428, 0.0, 0.0], [0.0, 6.456, 0.0], [0.0, 0.0, 22.381]], "symbols": ["Mg", "O", "Zn", "O", "Zn", "O", "Mg", "O", "Zn", "O", "Zn", "O", "Zn", "O", "Zn", "O", "Zn", "O", "Zn", "O", "Zn", "O", "Zn", "O", "Mg", "O", "Zn", "O", "Mg", "O", "Zn", "O", "Mg", "O", "Zn", "O", "Zn", "O", "Mg", "O", "Zn", "O", "Zn", "O", "Zn", "O", "Zn", "O", "Zn", "O", "Zn", "O", "Zn", "O", "Zn", "O", "Mg", "O", "Zn", "O", "Mg", "O", "Zn", "O", "Zn", "O", "Zn", "O", "Zn", "O", "Zn", "O", "Zn", "O", "Zn", "O", "Zn", "O", "Zn", "O", "Zn", "O", "Zn", "O", "Zn", "O", "Zn", "O", "Zn", "O", "Zn", "O", "Zn", "O", "Zn", "O", "Zn", "O", "Zn", "O", "Zn", "O", "Zn", "O", "Zn", "O", "Zn", "O", "Zn", "O", "Zn", "O", "Zn", "O", "Zn", "O", "Zn", "O", "Zn", "O", "Zn", "O", "Zn", "O", "Zn", "O", "Zn", "O"], "positions_A": [[1.281, 0.002, 1.862], [3.244, 6.457, 1.887], [3.903, 1.596, 0.94], [0.666, 1.61, 0.945], [1.291, 4.848, 4.673], [3.273, 4.852, 4.663], [3.899, 6.449, 3.728], [0.676, 0.004, 3.721], [1.299, 3.229, 1.863], [3.283, 3.23, 1.869], [3.899, 4.864, 0.938], [0.667, 4.85, 0.945], [1.3, 1.611, 4.673], [3.285, 1.6, 4.66], [3.901, 3.232, 3.747], [0.668, 3.228, 3.735], [6.51, 6.456, 1.881], [8.495, 0.004, 1.872], [9.116, 1.632, 0.939], [5.881, 1.623, 0.952], [6.497, 4.841, 4.66], [8.482, 4.847, 4.662], [9.122, 0.013, 3.744], [5.861, 0.018, 3.745], [6.49, 3.238, 1.87], [8.454, 3.232, 1.875], [9.118, 4.831, 0.94], [5.877, 4.844, 0.946], [6.496, 1.624, 4.671], [8.461, 1.62, 4.668], [9.118, 3.227, 3.731], [5.885, 3.22, 3.726], [1.282, 3.228, 7.455], [3.245, 3.226, 7.477], [3.902, 4.819, 6.529], [0.664, 4.835, 6.536], [1.294, 1.612, 10.263], [3.274, 1.621, 10.253], [3.898, 3.218, 9.317], [0.68, 3.228, 9.314], [1.3, -0.001, 7.452], [3.284, 6.454, 7.462], [3.904, 1.633, 6.532], [0.668, 1.621, 6.535], [1.303, 4.842, 10.262], [3.286, 4.823, 10.254], [3.902, -0.001, 9.341], [0.667, -0.003, 9.322], [6.508, 3.217, 7.467], [8.495, 3.228, 7.462], [9.113, 4.856, 6.528], [5.883, 4.847, 6.538], [6.501, 1.611, 10.242], [8.483, 1.615, 10.25], [9.125, 3.237, 9.334], [5.86, 3.24, 9.331], [6.486, 0.004, 7.469], [8.453, 0.002, 7.461], [9.118, 1.602, 6.525], [5.886, 1.604, 6.526], [6.502, 4.837, 10.264], [8.464, 4.844, 10.254], [9.118, 6.452, 9.317], [5.886, 6.438, 9.325], [1.293, -0.002, 13.059], [3.269, -0.002, 13.057], [3.901, 1.607, 12.118], [0.66, 1.611, 12.124], [1.293, 4.84, 15.859], [3.269, 4.84, 15.855], [3.901, 6.454, 14.922], [0.662, -0.002, 14.924], [1.294, 3.228, 18.658], [3.271, 3.228, 18.658], [3.9, 4.841, 17.721], [0.662, 4.842, 17.724], [1.291, 1.62, 21.459], [3.269, 1.614, 21.457], [3.902, 3.229, 20.525], [0.66, 3.229, 20.521], [1.294, 3.226, 13.058], [3.27, 3.223, 13.055], [3.904, 4.841, 12.125], [0.664, 4.84, 12.121], [1.293, 1.612, 15.859], [3.268, 1.613, 15.856], [3.901, 3.226, 14.92], [0.662, 3.227, 14.923], [1.293, -0.0, 18.66], [3.269, -0.0, 18.654], [3.901, 1.614, 17.721], [0.662, 1.613, 17.724], [1.291, 4.838, 21.459], [3.268, 4.844, 21.455], [3.9, 6.457, 20.518], [0.663, 0.001, 20.526], [6.505, -0.006, 13.058], [8.483, -0.002, 13.052], [9.111, 1.612, 12.117], [5.88, 1.611, 12.118], [6.507, 4.84, 15.859], [8.483, 4.841, 15.853], [9.114, 6.455, 14.917], [5.876, -0.001, 14.925], [6.507, 3.228, 18.662], [8.483, 3.228, 18.653], [9.114, 4.842, 17.719], [5.877, 4.841, 17.725], [6.504, 1.611, 21.466], [8.483, 1.617, 21.456], [9.112, 3.23, 20.518], [5.879, 3.229, 20.529], [6.505, 3.228, 13.059], [8.484, 3.228, 13.051], [9.116, 4.842, 12.112], [5.882, 4.838, 12.116], [6.508, 1.612, 15.859], [8.484, 1.613, 15.853], [9.114, 3.227, 14.917], [5.876, 3.226, 14.925], [6.508, -0.0, 18.659], [8.485, 0.0, 18.656], [9.114, 1.614, 17.719], [5.877, 1.614, 17.725], [6.504, 4.85, 21.462], [8.483, 4.843, 21.457], [9.115, 6.458, 20.522], [5.875, 0.003, 20.522]]}, "run_times": ["r²SCAN+rVV10 relaxation of a strained layer in VASP, 2 runs (4 to 32 atoms): 126 to 1,567 s each on 16 vCPUs (AMD EPYC).", "r²SCAN and HSE06 levels of a strained layer in VASP, 2 runs (4 to 32 atoms): 204 to 2,514 s each on 16 vCPUs (AMD EPYC).", "r²SCAN levels of a strained layer, without and with spin–orbit coupling, in VASP, 2 runs (4 to 32 atoms): 68 to 612 s each on 16 vCPUs (AMD EPYC).", "r²SCAN relaxation of the superlattice in VASP (128 atoms): 2,108 s on 60 vCPUs (AMD EPYC)."]}